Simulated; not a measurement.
{"formula": "Ni2RhTe2", "space_group": "P2_1/m", "property": "magnetic ground state among collinear orders", "method": {"name": "r²SCAN", "program": "dft", "known_error": "On metals of V to Ni other than oxides and halides in our tests, it told rightly whether a magnet has a net moment or is an antiferromagnet in 82 of 96, made strong magnets' net moments 14% too large on average, and gave moments to 13 of 22 that have no magnetic order. Its competing phases and elements may have used any of our builds. Put on one zero, their energies agreed within 0.13 meV per atom in nine of ten, but about one magnetic run in fifty ended in another state."}, "notes": ["The values leave out spin–orbit coupling."], "structure": {"cell": {"a": 6.236, "b": 3.827, "c": 7.603, "beta": 85.03}, "sites": [["Ni", "2e", -0.0091, 0.25, 0.1252], ["Ni", "2e", 1.007, 0.25, 0.6319], ["Rh", "2e", 0.6619, 0.25, 0.3988], ["Te", "2e", 0.2574, 0.25, 0.3565], ["Te", "2e", 0.2736, 0.25, 0.8664]], "relaxed_in": "r²SCAN", "starting_structure": "a calculated one from the Open Quantum Materials Database"}, "values": {"magnetic_order": "none", "kind_of_order_is_decided_in_this_method": true, "net_moment_μB_per_formula_unit": 0.0}, "ground_state": {"method": "r²SCAN", "program": "dft", "energy_above_hull_meV_per_atom": 87}, "notes_on_the_results": {"notes": ["No lower state came from starting with parallel or opposed spins."]}}